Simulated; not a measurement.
{"formula": "ZnInGaSe2S2", "space_group": "P1", "property": "Seebeck coefficient against doping and temperature", "of": {"carriers": "electrons"}, "method": {"name": "Boltzmann equation at a constant relaxation time, on HSE06's bands with spin–orbit coupling, as our own script fitted them to its levels and r²SCAN's", "program": "The DFT code and BoltzTraP2 26.3.1", "known_error": "In our only tests with gaps over 1 eV in r²SCAN, on three oxides and TiCoSb, whose gaps reach 2.2 eV, it fell short of all 14 measured coefficients, typically by a third."}, "notes": ["BoltzTraP2 interpolated the bands from 420 k-points that symmetry leaves distinct, and misses further points near the edges by about 1 meV.", "Each mass is that of one parabolic band with as many electrons and the same conductivity or Seebeck coefficient.", "The values without an axis are for grains of all orientations side by side. In so low a symmetry the axes are the conductivity's principal ones, which are found anew at each doping and temperature.", "While one sign of carrier conducts, the coefficient depends on how the relaxation time changes with energy, and not on its length. The second set of values has scattering in proportion to the density of states, which in doped crystals missed measurements by more, nearly always falling short, and sometimes had the wrong sign.", "The highest power factor is sought among the dopings of 10¹⁷ to 10²¹ per cm³ that give the coefficient the carriers' own sign, and leave the Fermi level within 0.5 eV of the gap.", "Doping only moves the Fermi level in the static crystal's bands, which is crude at 10²¹ per cm³. Phonon drag and polarons are left out, and whether the crystal can be so doped or so heated isn't calculated.", "The remaining notes are on the crystal's structure and ground state.", "The gap in r²SCAN is typically 20 to 30% too narrow, by our tests."], "caution": "Some of these results are doubtful; see the notes after them.", "structure": {"cell": {"a": 5.618, "b": 5.656, "c": 6.658, "alpha": 114.23, "beta": 114.97, "gamma": 89.98}, "sites": [["Zn", "1a", 0, 0, 0], ["In", "1a", 0.5018, 0.4853, 0.0034], ["Ga", "1a", 0.7405, 0.2395, 0.5017], ["Se", "1a", 0.105, 0.6187, 0.7214], ["Se", "1a", 0.908, 0.8835, 0.2814], ["S", "1a", 0.3744, 0.3546, 0.2646], ["S", "1a", 0.631, 0.1053, 0.7386]], "relaxed_in": "r²SCAN", "starting_structure": "a calculated one from the Open Quantum Materials Database"}, "values": {"net_doping_per_cm3": [1e+18, 1e+19, 1e+20, 1e+21], "seebeck_coefficient_microvolt_per_K": {"300 K": [-291, -119, -31, null], "600 K": [-381, -194, -63, null], "900 K": [-437, -245, -94, null]}, "seebeck_coefficient_with_scattering_by_density_of_states_microvolt_per_K": {"300 K": [-241, -81, -11, null], "600 K": [-327, -144, -25, null], "900 K": [-378, -188, -41, null]}, "seebeck_coefficient_by_axis_microvolt_per_K": {"best conducting": {"300 K": [-290, -119, -32, null], "600 K": [-381, -194, -63, null], "900 K": [-437, -245, -95, null]}, "second": {"300 K": [-291, -119, -31, null], "600 K": [-381, -194, -63, null], "900 K": [-437, -245, -95, null]}, "third": {"300 K": [-291, -119, -31, null], "600 K": [-381, -194, -62, null], "900 K": [-437, -245, -93, null]}}, "conductivity_over_relaxation_time_1e18_per_ohm_m_s": {"300 K": [0.13, 1.3, 10, null], "600 K": [0.12, 1.2, 10, null], "900 K": [0.12, 1.1, 9.6, null]}, "conductivity_over_relaxation_time_by_axis_1e18_per_ohm_m_s": {"best conducting": {"300 K": [0.15, 1.4, 11, null], "600 K": [0.14, 1.4, 11, null], "900 K": [0.13, 1.3, 11, null]}, "second": {"300 K": [0.14, 1.4, 11, null], "600 K": [0.13, 1.3, 11, null], "900 K": [0.12, 1.2, 10, null]}, "third": {"300 K": [0.11, 1.1, 8.3, null], "600 K": [0.1, 1.0, 8.1, null], "900 K": [0.096, 0.94, 7.8, null]}}, "fermi_level_above_the_conduction_band_bottom_eV": {"300 K": [-0.02, 0.07, 0.33, null], "600 K": [-0.1, 0.04, 0.32, null], "900 K": [-0.2, 0.0, 0.3, null]}, "conductivity_mass_in_electron_masses": {"300 K": [0.21, 0.22, 0.28, null], "600 K": [0.23, 0.23, 0.28, null], "900 K": [0.24, 0.25, 0.29, null]}, "seebeck_mass_in_electron_masses": {"300 K": [0.2, 0.21, 0.23, null], "600 K": [0.21, 0.21, 0.23, null], "900 K": [0.22, 0.22, 0.24, null]}, "highest_power_factor_over_relaxation_time_1e10_W_per_m_K2_s": {"300 K": 1.8, "600 K": 5.0, "900 K": 8.9}, "doping_at_that_power_factor_per_cm3": {"300 K": 8e+18, "600 K": 2e+19, "900 K": 5e+19}, "seebeck_coefficient_at_that_power_factor_microvolt_per_K": {"300 K": -131, "600 K": -137, "900 K": -135}, "gap_of_these_bands_eV": 2.47}, "ground_state": {"method": "r²SCAN", "program": "dft", "energy_above_hull_meV_per_atom": 18, "magnetic_order": "none"}, "notes_on_the_results": {"notes": ["The bands are r²SCAN's, corrected by a fit to HSE06's own levels at 51 k-points. Near the edges the fit misses a point that is left out of it by about 1 meV, on average.", "The bands have a gap of 2.47 eV, against a gap of 1.97 eV in r²SCAN with spin–orbit coupling.", "Within 0.3 eV of their bottom, the conduction bands have minima at Γ (one valley).", "A null Seebeck coefficient at one doping is where the Fermi level would lie over 0.5 eV beyond the gap, which wasn't calculated."]}, "run_times": {"this_property": ["r²SCAN+SOC single point with band energies, 6 runs (7 atoms, 4×4×4 k-mesh): from 15 s (bands at 8 k-points) to 37 s (bands at 65 k-points) on 16 vCPUs (Intel Xeon), summing to 2.9 min.", "Gaussian-process model of a hybrid's correction to the bands, 3 runs: 2 s each on 4 vCPUs (AMD EPYC), summing to 6 s.", "HSE06+SOC single point with band energies, 2 runs (7 atoms, 36 k-points, light settings): 2.7 min (bands at 14 k-points) and 3.0 min (bands at 18 k-points) on 16 vCPUs (Intel Xeon).", "BoltzTraP2, band interpolation and Boltzmann transport (7 atoms, 8 bands, 420 irreducible k-points): 11 s on 4 vCPUs (AMD EPYC).", "BoltzTraP2, band interpolation and search for valleys (7 atoms, 8 bands, 420 irreducible k-points): 9 s on 4 vCPUs (AMD EPYC).", "Together these used 2.3 vCPU-hours."]}}